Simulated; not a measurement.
{"formula": "PbSiO3", "space_group": "P2/c", "property": "relaxed structure and ground state", "method": {"name": "vdW-DF-cx", "program": "VASP 6.6.1", "in_general": "The crystal is relaxed with density functional theory in VASP, a plane-wave PAW code, using vdW-DF-cx, a nonlocal van der Waals functional, with spin. DFT starts from a learned potential's guess (PET-MAD or PET-OMat) where that lies near the starting structure, and from the starting structure too where the guess goes far. A few collinear magnetic orders are tried wherever a moment survives, and the relaxation keeps the starting symmetry unless such an order lowers it. All this is at 0 K, for perfectly ordered crystals, without zero-point energy, spin–orbit coupling or a Hubbard U. VASP gives the energies, forces and stresses, and our own optimiser moves the atoms and the cell, with the stress corrected for the finite cutoff.", "caveats": ["Spin–orbit coupling, which is left out, may narrow this gap. In our tests on 186 insulators with lead, pooled over methods from PBE and r²SCAN to hybrids and G₀W₀, it took 0.3 eV off the gap in the median, and up to 1.4."]}, "values": {"volume_Å3_per_atom": 14.79, "density_g_per_cm3": 6.36, "formation_energy_eV_per_atom": -2.226, "band_gap_eV": 3.11, "least_direct_gap_eV": 3.14, "magnetic_order": "none"}, "structure": {"cell": {"a": 11.185, "b": 7.03, "c": 12.96, "beta": 119.45}, "sites": [["Pb", "4g", 0.127, 0.4336, 0.1725], ["Pb", "4g", 0.1953, 0.1981, 0.9032], ["Pb", "4g", 0.4416, 0.1152, 0.3509], ["Si", "4g", 0.1382, 0.0937, 0.6111], ["Si", "4g", 0.2497, 0.3195, 0.4642], ["Si", "4g", 0.4631, 0.3752, 0.8464], ["O", "2a", 0, 0, 0], ["O", "2f", 0.5, 0.7295, 0.25], ["O", "4g", 0.0954, 0.213, 0.697], ["O", "4g", 0.1373, 0.4512, 0.3559], ["O", "4g", 0.1847, 0.2679, 0.5512], ["O", "4g", 0.2467, 0.0778, 0.17], ["O", "4g", 0.2859, 0.1259, 0.4176], ["O", "4g", 0.3625, 0.4433, 0.2886], ["O", "4g", 0.3872, 0.4518, 0.544], ["O", "4g", 0.4005, 0.2101, 0.8944]], "relaxed_in": "vdW-DF-cx", "starting_structure": "a measured one from the Crystallography Open Database", "before_relaxation": {"space_group": "P2/c", "cell": {"a": 11.23, "b": 7.08, "c": 12.951, "beta": 119.57}, "sites": [["Pb", "4g", 0.1292, 0.4333, 0.1739], ["Pb", "4g", 0.199, 0.1959, 0.9001], ["Pb", "4g", 0.4373, 0.1143, 0.3469], ["Si", "4g", 0.1378, 0.093, 0.6086], ["Si", "4g", 0.2494, 0.3176, 0.4616], ["Si", "4g", 0.4641, 0.3746, 0.8461], ["O", "2a", 0, 0, 0], ["O", "2f", 0.5, 0.7249, 0.25], ["O", "4g", 0.1005, 0.2065, 0.6964], ["O", "4g", 0.1399, 0.4503, 0.3538], ["O", "4g", 0.1842, 0.2542, 0.5424], ["O", "4g", 0.2501, 0.0735, 0.171], ["O", "4g", 0.289, 0.1272, 0.4159], ["O", "4g", 0.3626, 0.4442, 0.2868], ["O", "4g", 0.3838, 0.4403, 0.5419], ["O", "4g", 0.3999, 0.2125, 0.8929]]}}, "measured": ["Measured at an unlisted temperature: a = 11.230 Å, b = 7.080 Å, c = 12.951 Å and β = 119.57° (Boucher and Peacor, Zeitschrift für Kristallographie 126, 98, 1968; COD 9008141). The relaxed volume is 0.9% smaller. In the measured cell, the relaxed fractional coordinates put every atom within 0.15 Å of its measured place."], "notes_on_the_results": {"notes": ["Relaxed PbSiO₃: space group P2/c, 60 atoms in the primitive cell, 14.79 Å³ per atom, 6.36 g/cm³", "Neighbours: Pb1 has 6 O at 2.30 to 2.88 Å. Pb2 has 5 O at 2.34 to 2.85 Å [1 more O at 3.18 Å]. Pb3 has 5 O (4 at 2.29 to 2.46 and 1 at 2.95 Å) [1 more O at 3.21 Å]. Si1, Si2 and Si3 have 4 O at 1.61 to 1.67 Å [SiO₄ tetrahedron, angles 102 to 118°]. O1 has 2 Si at 1.65 Å (180° apart). O2 and O9 have 2 Si at 1.65 to 1.67 Å (126 to 128° apart). O3 and O4 have 1 Si at 1.63 to 1.64 Å and 3 Pb at 2.33 to 2.85 Å. O5 has 2 Si at 1.65 and 1.66 Å (145° apart) and 1 Pb at 2.88 Å. O6 has 1 Si at 1.61 Å and 2 Pb at 2.30 and 2.84 Å. O7 and O8 have 1 Si at 1.62 Å and 2 Pb at 2.29 to 2.46 Å. O10 has 1 Si at 1.63 Å and 3 Pb (1 at 2.35, 1 at 2.45 and 1 at 2.95 Å). The shortest Si–Si distance is 2.96 Å, Pb–Si 3.42 Å and Pb–Pb 3.45 Å.", "Formation energy: −2.226 eV per atom, from fcc Pb (space group Fm-3m), Si (space group Fd-3m) and O₂ molecules.", "Magnetism: no moments survive from a start with parallel spins.", "Band gap (vdW-DF-cx): 3.11 eV, indirect, from a point near k = (0.03, 0.5, −0.45) to a point near k = (0.25, 0.5, −0.25). At their nearest, the two edges' k-points lie 0.22 Å⁻¹ apart. The least direct gap is 3.14 eV, at the zone-boundary point k = (0.5, 0.5, 0). Spin–orbit coupling, which is left out, may narrow this gap. In our tests on 186 insulators with lead, pooled over methods from PBE and r²SCAN to hybrids and G₀W₀, it took 0.3 eV off the gap in the median, and up to 1.4. Here k is in the reciprocal axes of the conventional cell."]}, "run_times": {"this_calculation": ["The learned potential PET-MAD, first guess at the structure, which DFT may not use (60 atoms): 14 s on 4 vCPUs (Intel Xeon).", "VASP, vdW-DF-cx single point, 2 runs (60 atoms): 22 min (9 k-points, spin-polarised, light settings) and 51 min (32 k-points) on 32 vCPUs (Intel Xeon).", "The learned potential PET-OMat, finite-difference Hessian to precondition DFT's relaxation (60 atoms): 18 s on 4 vCPUs (AMD EPYC).", "VASP, vdW-DF-cx relaxation (60 atoms, 9 k-points, 5 steps): 62 min on 32 vCPUs (Intel Xeon).", "VASP, vdW-DF-cx single point with band energies (60 atoms, 12 k-points, bands at 126 k-points): 67 min on 32 vCPUs (AMD EPYC).", "Together these used 108 vCPU-hours."]}}